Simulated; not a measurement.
{"formula": "CsCu2TaS4", "space_group": "Ama2", "property": "electric field gradients and quadrupole couplings", "method": {"name": "r²SCAN+rVV10", "program": "dft", "known_error": "In our tests on 74 crystals, 83 quadrupole couplings of various elements lay typically 10% from the measured ones, and within 25% four times in five, though small ones can be far off."}, "notes": ["The gradients are for atoms at rest. Vzz is the tensor's principal value of largest size. A coupling is the size of eQVzz/h, for the isotope's tabulated quadrupole moment Q (Stone, IAEA, INDC(NDS)-0833, 2021). A site's number counts its element's sites in the structure's order.", "Spin–orbit coupling is left out, which can move the gradients at and beside Ta. In our tests it moved some heavy elements' by next to nothing, and Bi's in Bi₂Se₃ by over half.", "The remaining notes are on the crystal's structure and ground state.", "r²SCAN+rVV10 puts Cu's and Ag's filled d levels too high, so such a compound's gap is typically 0.6 to 1.1 eV too narrow, and can close."], "values": {"sites": {"Cs": {"Vzz_1e21_V_per_m2": -2.45, "asymmetry": 0.68, "isotope": "133Cs", "quadrupole_coupling_size_MHz": 0.203, "highest_NQR_line_MHz": 0.041}, "Cu1": {"Vzz_1e21_V_per_m2": -1.36, "asymmetry": 0.76, "Vzz_axis": "at 46° to its shortest bond (to S)", "isotope": "63Cu", "quadrupole_coupling_size_MHz": 7.26, "highest_NQR_line_MHz": 3.96}, "Cu2": {"Vzz_1e21_V_per_m2": -1.88, "asymmetry": 0.27, "Vzz_axis": "at 31° to its shortest bond (to S)", "isotope": "63Cu", "quadrupole_coupling_size_MHz": 10.0, "highest_NQR_line_MHz": 5.08}, "Ta": {"Vzz_1e21_V_per_m2": -10.6, "asymmetry": 0.18, "isotope": "181Ta", "quadrupole_coupling_size_MHz": 815, "highest_NQR_line_MHz": 174}, "S1": {"Vzz_1e21_V_per_m2": 4.94, "asymmetry": 0.03, "isotope": "33S", "quadrupole_coupling_size_MHz": 8.29, "highest_NQR_line_MHz": 4.15}, "S2": {"Vzz_1e21_V_per_m2": -2.67, "asymmetry": 0.22, "isotope": "33S", "quadrupole_coupling_size_MHz": 4.48, "highest_NQR_line_MHz": 2.26}, "S3": {"Vzz_1e21_V_per_m2": 4.76, "asymmetry": 0.36, "isotope": "33S", "quadrupole_coupling_size_MHz": 7.98, "highest_NQR_line_MHz": 4.08}}}, "structure": {"cell": {"a": 7.508, "b": 19.026, "c": 5.529}, "sites": [["Cs", "4b", 0.25, 0.1816, 0], ["Cu", "4a", 0, 0, 0.2734], ["Cu", "4b", 0.25, 0.3994, 0.2569], ["Ta", "4b", 0.25, 0.3934, 0.7569], ["S", "4b", 0.25, 0.2997, 0.5006], ["S", "4b", 0.25, 0.4944, 0.5219], ["S", "8c", 0.0034, 0.3982, 0.0019]], "relaxed_in": "r²SCAN+rVV10", "starting_structure": "a guess, made by putting other elements into another crystal's structure, and relaxing or resizing it with learned potentials"}, "ground_state": {"method": "r²SCAN+rVV10", "program": "dft", "energy_above_hull_meV_per_atom": 0, "magnetic_order": "none"}, "notes_on_the_results": {"notes": ["By Löwdin's projections, Cu1's d orbitals hold 9.73 electrons, and dxy + dx²−y² − (dxz + dyz)/2 − dz² is +0.04, with z along the axis of Vzz; Cu2's d orbitals hold 9.72 electrons, and dxy + dx²−y² − (dxz + dyz)/2 − dz² is +0.02, with z along the axis of Vzz. These counts move charge from anions to cations, so they compare only between sites with like neighbours, and to about 0.03 electron. A positive imbalance makes Vzz more positive, but uneven p orbitals, which aren't counted, often outweigh it."]}, "run_times": {"this_property": ["r²SCAN+rVV10 single point with electric field gradients (16 atoms, 135 k-points): 29 s on 16 vCPUs (Intel Xeon).", "r²SCAN+rVV10 single point (16 atoms, 135 k-points): 42 s on 16 vCPUs (Intel Xeon).", "Together these used 19 vCPU-minutes."]}}